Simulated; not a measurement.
{"formula": "RuIrO4", "space_group": "Cmmm", "property": "vacancy", "of": {"defect": "Ru vacancy", "charge": 0}, "method": {"name": "r²SCAN supercell, relaxed in a fixed cell", "program": "dft", "known_error": "In 25 pure metals the vacancy's energy was 0.3 eV from the measured one on average and up to 1.1 eV off; no alloy or metallic compound was checked, and of magnetic compounds only two oxides, whose O vacancies were 0.3 and 0.9 eV too high."}, "notes": ["It is in an antiferromagnetic supercell of 96 atoms that repeats every 10.9 Å.", "In the compound the chemical potential of Ru is at most its element's, and wherever it is lower, the vacancy costs less by as much.", "The values leave out spin–orbit coupling.", "The remaining notes are on the crystal's structure and ground state.", "Without a U, r²SCAN can turn an insulating oxide or halide with moments into a metal.", "The magnetic orders were compared without spin–orbit coupling, which is strong on Ru, and can change which is lowest.", "r²SCAN can give a metal moments that are too large, or that the real one lacks, and can choose the wrong order."], "values": {"formation_energy_with_its_atom_put_in_its_element_eV": 4.56, "the_same_with_no_atom_moved_eV": 6.02, "element_as": "hcp Ru (space group P6_3/mmc)", "change_of_net_moment_muB": 2.4}, "structure": {"cell": {"a": 6.348, "b": 6.344, "c": 3.137}, "sites": [["Ru", "2a", 0, 0, 0], ["Ir", "2c", 0.5, 0, 0.5], ["O", "4h", 0.1919, 0, 0.5], ["O", "4i", 0, 0.307, 0]], "relaxed_in": "r²SCAN", "starting_structure": "a calculated one from the Open Quantum Materials Database"}, "ground_state": {"method": "r²SCAN", "program": "dft", "energy_above_hull_meV_per_atom": 0, "magnetic_order": "antiferromagnetic"}, "notes_on_the_results": {"notes": ["Relaxing moves the nearest atoms: 6 O by 0.13 Å outwards on average.", "A learned potential (PET-OMat) gave DFT its first guess, and found no other low minimum by pushing the atoms around this vacancy."]}, "run_times": {"this_property": ["The learned potential PET-OMat, relaxations of a supercell with a vacancy (95 atoms, 1 defect position): 64 s on 16 vCPUs (AMD EPYC).", "r²SCAN relaxation in a fixed cell, 2 runs (24 k-points, spin-polarised, 5 steps): 2.1 min (96 atoms) and 2.3 min (95 atoms) on 16 vCPUs (AMD EPYC).", "r²SCAN single point, 2 runs (12 atoms, spin-polarised): 21 s (192 k-points) and 2.3 min (1,440 k-points) on 4 vCPUs (Intel Xeon 6975P-C).", "r²SCAN single point, 2 runs (95 atoms, spin-polarised): 2.0 min (24 k-points) and 9.0 min (180 k-points) on 16 vCPUs (AMD EPYC).", "Together these used 4.6 vCPU-hours.", "Its runs, timed or not, include those on the perfect crystal, but not any shared ones behind its element's energy."]}}